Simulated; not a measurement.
{"formula": "K2MnF6", "space_group": "P6_3mc", "property": "magnetic ordering temperature, exchange couplings and magnons", "method": {"name": "r²SCAN+U (U = 1.7 eV on Mn) fit to collinear orders' energies, with a classical Monte Carlo", "program": "The DFT code and UppASD 6.0.2", "known_error": "On oxides and fluorides with a U it was mostly too low, and came within a quarter of the measured ordering temperature for 7 of 9 in our first test but only 1 of 11 in a second, where it gave 0.1 to 2 times the measured one, and it was far too high for a ferromagnetic iodide."}, "notes": ["These values belong to the calculated collinear order, which may well not be the real one, and another order would have others.", "The couplings are from the energies of collinear orders, with the relaxed crystal held. 11 runs were made, in cells of up to 36 atoms. The k-meshes have 24 to 48 points.", "The model leaves out anisotropy, which can hold a collinear order against a small gain.", "The Curie–Weiss temperature is much rougher than an ordering temperature, and can have the wrong sign where couplings compete.", "A coupling's neighbours are the number of such pairs that an atom of its first site has, on average.", "With the same couplings, quantum spins S would have mean-field and Curie–Weiss temperatures (S + 1)/S times as large as these classical ones.", "With a U the couplings and magnons may still be too strong. Classical spins order too low, which can hide that in the temperature.", "The remaining notes are on the crystal's structure and ground state.", "In our tests on five chlorides and bromides, the gap in r²SCAN with a U was up to 1.5 eV too narrow. We have tested no fluoride, whose gap may be several eV too narrow.", "r²SCAN+U can choose the wrong magnetic order, or give one to a crystal that really has none."], "caution": "Some of these results are doubtful; see the notes after them.", "values": {"curie_temperature_K": null, "mean_field_temperature_K": null, "curie_weiss_temperature_K": -0.49, "model_keeps_the_order": false, "magnon_bandwidth_meV": null, "mean_spins_with_what_they_induce_μB": {"Mn": 3.0}, "chief_couplings": [{"pair": "Mn–Mn", "distance_Å": 5.66, "neighbours": 6, "J_meV": 0.05}, {"pair": "Mn–Mn", "distance_Å": 5.68, "neighbours": 6, "J_meV": -0.07}, {"pair": "Mn–Mn", "distance_Å": 8.02, "neighbours": 6, "J_meV": 0.0}, {"pair": "Mn–Mn", "distance_Å": 9.24, "neighbours": 2, "J_meV": 0.0}]}, "structure": {"cell": {"a": 5.679, "c": 9.236}, "sites": [["K", "2a", 0, 0, 0], ["K", "2b", "1/3", "2/3", 0.2271], ["Mn", "2b", "1/3", "2/3", 0.8443], ["F", "6c", 0.1794, 0.8206, 0.7362], ["F", "6c", 0.4825, 0.5175, 0.9592]], "relaxed_in": "r²SCAN+U (U = 1.7 eV on Mn)", "starting_structure": "a calculated one from the Materials Project"}, "ground_state": {"method": "r²SCAN+U", "program": "dft", "energy_above_hull_meV_per_atom": 0, "magnetic_order": "ferromagnetic", "kind_of_order_is_decided_in_this_method": false}, "notes_on_the_results": {"notes": ["They are fitted to E = −Σ J e·e over pairs of unit vectors, so a positive J favours parallel spins. There are 4 couplings, out to 9.2 Å, which take in those of longer bonds. The fit misses the energies by 0.00 meV per spin, where those energies span 0.49 meV per spin. One of the orders lies 0.18 meV per spin below the calculated order.", "All of one atom's couplings add up to: Mn −0.12 meV.", "Cooled in UppASD, the model ends in a spiral with a period of about 10 Å, 0.19 meV per spin below this order. In that state the Mn–Mn pairs at 5.66 Å that are parallel in this order have a mean cosine of +0.24, and the Mn–Mn pairs at 5.68 Å that are parallel in this order have a mean cosine of −0.41.", "In a classical Monte Carlo (UppASD) the cooled state orders at 0.31 K, against 0.96 K in mean field. Since that state isn't the collinear order that was calculated, neither of its temperatures is given as a value.", "The remaining notes are on the crystal's structure and ground state.", "The magnetic order is undecided, since the lowest states are too close to rank with confidence.", "The gap depends on the order: in r²SCAN+U and on the same k-points, another state, with opposed spins and no net moment, has a gap that is 0.07 eV wider."]}, "run_times": {"this_property": ["r²SCAN+U single point, 3 runs (spin-polarised): from 17 s (18 atoms, 48 k-points) to 35 s (36 atoms, 32 k-points) on 4 vCPUs (AMD EPYC), summing to 70 s.", "r²SCAN+U single point, 8 runs (36 atoms, spin-polarised): from 9 s to 23 s (both of those: 24 k-points) on 16 vCPUs (AMD EPYC), summing to 2.1 min.", "UppASD, classical Heisenberg Monte Carlo temperature scan with the model's ground state (2 spins and 20 couplings per cell, supercells of some thousands of spins): 34 s on 16 vCPUs (AMD EPYC).", "Together these used 48 vCPU-minutes."]}}